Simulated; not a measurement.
{"film": "amorphous In–Ga–Zn oxide (In:Ga:Zn = 1:2:1)", "defect": "one H in an oxygen vacancy", "method": "Plane-wave PAW DFT in VASP 6.6.1, with the potentials In_d, Ga_d_GW, Zn, O and H, at 450 eV, in a periodic amorphous cell of about 72 metal atoms, made self-consistent at the one k-point (¼, ¼, ¼). Each run begins with a rough one in PBEsol, which in a charged cell gives a BRMIX warning, as it starts from neutral atoms. Every run is a single point at a structure that r²SCAN relaxed in our DFT code, in a cell that a learned potential had quenched. A defect's structure is a minimum from a search about one site. It needn't be the lowest there, nor its charge the stable one. The cell has one defect for about 100 O, and a uniform background cancels any charge. Its O are matched to the perfect film's by the least movement, which also names any vacant site, and a distance from the defect is from the nearest of that site and its H. r²SCAN and LAK are meta-GGAs, and HSE06 is a screened hybrid. A shift is a core electron's binding energy, as XPS sees it, less its element's mean in the perfect cell. An initial-state shift has no hole, and is that of the depth of r²SCAN's 1s level, for the metals too. A shift with the hole comes from the cost in total energy of taking an electron from one atom's O 1s, In 3d, Ga 2p or Zn 2p shell and out of the cell, while the valence electrons relax, without spin, and the atoms and the other core electrons are held. That cost less the 1s level's depth is set against its mean over eight O, or two atoms of that metal, drawn at random from the perfect cell, and the difference is added to the initial-state shift. A defect's cell is aligned with the perfect one on the levels of the half of the atoms that lie furthest from the defect. The atoms described are any hydroxyl's O, the nearest metal to any H on metal and, where electrons are trapped, the nearby metal or pair of metals whose spheres gain most s electrons in r²SCAN. Beside an H, those must also match the metals that hold the electrons in our DFT code. If that leaves no O or no metal, the most changed one is added, which is that within 4 Å whose 1s level the defect moves most, up or down. In, Ga and Zn count as bonded to O within 2.65, 2.35 and 2.5 Å, and to H within 2.45, 2.2 and 2.25, and H to O within 1.3.", "film's_making": "The film is modelled by 8 cubic, periodic and stoichiometric cells of 171 atoms, with no surface and no hydrogen of their own. A learned potential cooled each from a melt, at 10 K/ps from 1,900 to 700 K, at no pressure. r²SCAN relaxed the cells to zero pressure, though a cube keeps a shear stress of about 1 GPa, and aged them: it put a vacancy (neutral, and +2) or a proton at each O, or a hydride beside each metal atom, relaxed, undid that and relaxed again, and kept any form that was over 0.04 eV lower with no O–O or metal–metal bond. A wider search can still find lower ones. A sputtered or ALD film isn't made so, and its structure may differ.", "known_errors": "An initial-state shift can have the wrong sign beside a defect: in our first 450 or so defects, r²SCAN's hole added 0.4 to 1.0 eV at a hydroxyl, and took 0.3 to 1.0 eV from a metal with trapped electrons, 0.2 ± 0.1 from a hydride's metal and 0.1 ± 0.2 from an O beside a vacancy. Beside a charged defect that was alone, with no free carriers, the shifts would be roughly 0.2 eV higher for each positive charge and lower for each negative one, which can be 100% of them, and that isn't added. The few drawn atoms leave the zero of the shifts with a hole unsure by about 0.04 eV, or 8% of a shift of 0.5 eV. In five defects' cells, a cutoff of 600 eV or four k-points moved r²SCAN's shifts by at most 0.01 eV, or 2% of their mean size. Between gases, such shifts were within about 5% of those of PySCF with all electrons, though each metal had only two or three gases. No larger cell was tried, and no second code has repeated a film.", "lab_check": "Against hydroxyls' measured O 1s shifts in eight crystalline hydroxides and oxyhydroxides, r²SCAN's were 14% (0.16 eV) off on average, mostly too small, which passes our bar of 25%. LAK's and HSE06's were 12% off. In amorphous InGaZnO₄, ZnGa₂O₄ and ZnAl₂O₄, seven separations of O 1s from a metal's line, less the same in that metal's own oxide, were 92% (0.23 eV) off in r²SCAN, which misses that bar, though the sources themselves scatter by 0.1 to 0.3 eV. The shifts of metal–metal bonds in GaSe and InSe had the right sign and were 33% too small, but are too few for a test. No shift at a vacancy or a hydride was checked.", "series": "XPS shifts: single H atoms in oxygen vacancies in amorphous In–Ga–Zn oxide (In:Ga:Zn = 1:2:1)", "cell": {"name": "cell 1, site 136", "atoms_with_no_defect": "In18 Ga36 Zn18 O99", "side_Å": 12.86, "film's_density_g/cm³": 5.66}, "charge": "−1", "hydrogen_is": "H on metal", "metals_about_the_vacant_site_in_the_perfect_film": "Ga3", "atoms_within_4_Å_of_the_defect_or_described_below,_by_their_numbers_in_this_cell,_xyz_in_Å": "the vacant site: -0.77 -1.02 2.06; H 170: 0.00 0.00 0.00; Ga 41: -1.93 -1.79 2.41; Ga 48: 0.17 1.54 0.32; Ga 43: 0.69 -0.57 -1.77; Zn 61: -1.88 0.65 2.30; O 162: -0.47 -3.03 2.52; Ga 42: 1.20 -2.23 2.13; O 93: 2.13 -0.78 -0.63; O 77: -0.98 -1.29 -1.95; O 89: -1.27 2.21 -0.52; O 97: 1.96 -0.61 2.21; O 151: 0.05 1.75 2.15; O 101: -3.20 -2.21 0.96; O 138: 1.42 2.48 -0.69; Zn 69: 1.22 0.85 3.40; O 143: 0.65 -0.52 4.76; O 116: 0.76 0.96 -2.86; Ga 45: -2.72 1.19 -1.04; O 121: -2.98 -2.67 3.66; O 130: -3.30 1.01 0.92; O 107: 1.50 -3.40 0.77; In 3: -2.52 -2.41 -1.03; Ga 23: 3.49 -0.21 1.10; O 129: -2.25 -0.02 5.27; Ga 46: -0.76 -0.97 5.85; Ga 39: -4.37 -0.62 0.90; O 117: -0.69 -2.79 5.50; O 148: -2.33 1.17 -2.85; O 105: -2.37 2.29 3.26; O 166: -3.71 -0.48 -1.02; Ga 19: 1.13 2.73 -2.53; O 156: 3.21 1.62 1.50; O 142: 1.55 -1.38 -3.34; Zn 58: 2.76 -2.81 -0.52; Ga 52: -0.76 -4.99 2.54", "about_this_form": ["Its H is bonded as at charge +1, and metals nearby trap the two further electrons. Except in Ga-rich films with no In, such forms nearly always lie over their site's form at +1 in HSE06, even with the Fermi level at the conduction edge."], "atoms": [{"line": "O 1s of atom 162", "is": "the most changed O within 4 Å", "neighbours_(and_how_many_O_each_metal_has)": "Ga at 1.89 Å (4 O), Ga at 1.92 Å (3 O), Ga at 1.98 Å (5 O)", "from_the_defect_Å": 2.08, "in_the_perfect_film": "Ga at 1.85 Å (4 O), Ga at 1.87 Å (5 O), Ga at 2.05 Å (5 O), In at 2.61 Å (6 O)", "moved_from_there_Å": 0.46, "initial-state_shift_in_r²SCAN_eV": 0.44, "of_which_the_change_from_the_perfect_film_eV": 0.65, "shift_with_the_hole_eV": {"r²SCAN": 0.31, "LAK": 0.31, "HSE06": 0.3}}, {"line": "Ga 2p of atom 48", "is": "the nearest metal to an H on metal", "neighbours": "O at 1.80, 1.85 and 1.86 Å; H at 1.58 Å; nearest metal Zn at 2.98 Å", "from_the_defect_Å": 1.58, "in_the_perfect_film": "O at 1.89, 1.91, 1.93, 1.98 and 2.02 Å; nearest metal Ga at 2.75 Å", "moved_from_there_Å": 0.85, "initial-state_shift_in_r²SCAN_eV": -0.01, "of_which_the_change_from_the_perfect_film_eV": -0.08, "shift_with_the_hole_eV": {"r²SCAN": -0.21, "LAK": -0.22, "HSE06": -0.24}}, {"line": "Ga 2p of atom 41", "is": "a metal with a share of the trapped electrons", "neighbours": "O at 1.85, 1.92 and 1.97 Å; nearest metal Zn at 2.44 Å", "from_the_defect_Å": 1.44, "in_the_perfect_film": "O at 1.80, 1.84, 1.85 and 1.87 Å; nearest metal Ga at 2.90 Å", "moved_from_there_Å": 0.65, "s_electrons_gained_in_r²SCAN": 0.12, "initial-state_shift_in_r²SCAN_eV": -0.15, "of_which_the_change_from_the_perfect_film_eV": -0.05, "shift_with_the_hole_eV": {"r²SCAN": -0.57, "LAK": -0.59, "HSE06": -0.63}}, {"line": "Zn 2p of atom 61", "is": "a metal with a share of the trapped electrons", "neighbours": "O at 1.97, 2.02 and 2.22 Å; nearest metal Ga at 2.44 Å", "from_the_defect_Å": 2.02, "in_the_perfect_film": "O at 1.93, 1.94, 2.01 and 2.04 Å; nearest metal Ga at 2.99 Å", "moved_from_there_Å": 0.49, "s_electrons_gained_in_r²SCAN": 0.1, "initial-state_shift_in_r²SCAN_eV": 0.74, "of_which_the_change_from_the_perfect_film_eV": 0.82, "shift_with_the_hole_eV": {"r²SCAN": 0.1, "LAK": 0.08, "HSE06": 0.05}}], "other_atoms_within_4_Å": {"columns": "the atom (and its neighbours), its distance from the defect in Å, its initial-state shift in r²SCAN, and the change in that from the perfect film, in eV", "rows": ["Ga 43 (4 O and 1 H, was 5 O) 1.98 0.07 0.28", "Ga 42 (4 O, was 5 O) 2.31 0.10 0.20", "O 93 (Ga2Zn2, was Ga2Zn) 2.35 -0.31 -0.42", "O 77 (In2Ga) 2.54 -0.13 0.12", "O 89 (Ga2Zn, was Ga3) 2.60 -0.71 -0.41", "O 97 (Ga2Zn) 2.76 -0.21 0.35", "O 151 (InGaZn2) 2.78 0.29 0.17", "O 101 (In2Ga2) 2.92 0.33 -0.27", "O 138 (Ga3) 2.94 0.28 0.31", "Zn 69 (4 O) 3.04 -0.13 0.07", "O 143 (InGaZn) 3.09 -0.36 0.12", "O 116 (Ga3) 3.12 0.09 0.22", "Ga 45 (5 O) 3.15 -0.30 -0.10", "O 121 (InGa2) 3.18 -0.54 -0.29", "O 130 (Ga3Zn) 3.45 -0.12 -0.07", "O 107 (GaZn3) 3.53 -0.42 -0.05", "In 3 (6 O) 3.63 0.19 0.07", "Ga 23 (6 O, was 5 O) 3.67 -0.14 -0.03", "O 129 (InGa2) 3.68 0.18 -0.06", "Ga 46 (4 O) 3.79 -0.04 0.11", "Ga 39 (6 O) 3.81 0.26 -0.01", "O 117 (InGa2) 3.86 -0.08 0.11", "O 148 (InGaZn) 3.87 -0.71 -0.01", "O 105 (InGa2Zn) 3.87 -0.19 0.04", "O 166 (InGa2Zn) 3.88 0.06 -0.06", "Ga 19 (4 O) 3.89 0.10 0.28", "O 156 (Ga2Zn, was Ga3) 3.90 -0.44 -0.25", "O 142 (Ga3, was Ga3Zn) 3.93 -0.08 0.14", "Zn 58 (5 O, was 4 O) 3.97 -0.58 -0.68", "Ga 52 (5 O) 4.00 0.19 0.36"]}, "initial-state_shifts_in_r²SCAN_of_the_cell's_98_O": {"mean_change_from_the_perfect_film_of_the_20_within_4_Å_eV": 0.02, "greatest_eV": {"here": 0.84, "at_the_same_sites_in_the_perfect_film": 0.74}, "number_over_+0.8_eV": {"here": 2, "at_the_same_sites_in_the_perfect_film": 0}}, "rough_addition_to_the_shifts_beside_the_defect_if_it_were_alone,_with_no_background_or_free_carriers,_as_a_point_charge_in_the_film's_calculated_static_permittivity_eV": -0.21, "mean_seconds_for_one_hole_on_16_vCPUs,_with_the_last_two_starting_from_r²SCAN's_orbitals": {"the start in PBEsol": 248, "r²SCAN": 506, "LAK": 485, "HSE06": 2769}, "run_times": ["r²SCAN ground state, with core levels and field gradients, in VASP, 2 runs (171 atoms): 694 to 797 s each on 16 vCPUs (AMD EPYC).", "single points with a core hole in r²SCAN, then LAK, then HSE06, in VASP, 4 runs (171 atoms): 3,244 to 4,897 s each on 16 vCPUs (AMD EPYC, Intel Xeon).", "LAK ground state, with core levels and field gradients, in VASP (171 atoms): 739 s on 16 vCPUs (Intel Xeon).", "HSE06 ground state, with core levels and field gradients, in VASP (171 atoms): 3,683 s on 16 vCPUs (AMD EPYC)."]}